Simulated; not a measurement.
{"formula": "La2InGa", "space_group": "Fm-3m", "property": "orbital make-up of the electronic states", "method": {"name": "r²SCAN, with Löwdin's projections of the states", "program": "our DFT code", "known_error": "In our tests on 61 crystals, our DFT code and VASP agreed within 0.05 eV on a centre and 1 point on a share nine times in ten, but another choice of orbitals often changes a share by 10 to 60% of itself, and typically moves a centre by 0.1 eV, or by 0.3 for an early metal's d and 0.7 for a metal's p."}, "notes": ["Our DFT code projects the states on free atoms' orbitals, made orthogonal by Löwdin's method, and our own script averages over energy, so counts and shares are approximate.", "A shell's centre is the mean energy of the middle 80% of its filled states, over all its element's atoms, and its marks are the means around their 10% and 90% points. Its count includes its share of the bonds, so a formally empty shell has one too.", "Energies are from the Fermi level, and states are counted down to −12 eV, or −17 for La 5d, In 5s, In 5p, Ga 4s and Ga 4p. A shell may have gaps between its marks, so its centre is a mean and needn't be a level. Weight in a distant band can pull a mark far out, and the centre too.", "Densities of states are of both spins, and are converged to about 5%, except beside narrow peaks and in dips. Those at the Fermi level are averaged over about 0.1 eV, so beside a steep edge they take in its tail.", "The rest of the states lies in shells that aren't named, such as most elements' outer s, or in no orbital, as between the atoms. Most metals' empty p shells aren't projected on, so their neighbours' counts and shares take in part of that weight.", "The d shell of La is wide enough to take in part of the neighbours' states, so its weight in the filled states and at the Fermi level can be too high.", "The f shell of La is empty in the free atom, so its count is mixed in from other states, and its weight in the filled states and at the Fermi level depends much on the projection.", "These states are calculated without spin–orbit coupling, which would split In 5p."], "values": {"filled_shells": {"La 5d": {"electrons_per_atom": 2.2, "centre_eV": -1.8, "lower_mark_eV": -5.5, "upper_mark_eV": -0.3}, "La 4f": {"electrons_per_atom": 0.1, "centre_eV": -0.99, "lower_mark_eV": -3.4, "upper_mark_eV": -0.2}, "In 5s": {"electrons_per_atom": 1.2, "centre_eV": -5.37, "lower_mark_eV": -6.2, "upper_mark_eV": -3.9}, "In 5p": {"electrons_per_atom": 1.9, "centre_eV": -1.44, "lower_mark_eV": -3.5, "upper_mark_eV": -0.4}, "Ga 4s": {"electrons_per_atom": 1.3, "centre_eV": -5.83, "lower_mark_eV": -6.5, "upper_mark_eV": -3.9}, "Ga 4p": {"electrons_per_atom": 1.9, "centre_eV": -1.41, "lower_mark_eV": -3.3, "upper_mark_eV": -0.4}}, "states_at_the_fermi_level_per_eV_per_atom": 0.43, "mean_states_per_eV_per_atom_in_ranges_from_the_fermi_level": {"−1.5 to 0 eV": 0.76, "−0.3 to 0 eV": 0.69, "0 to 0.3 eV": 0.34, "0 to 1.5 eV": 1.18}, "shares_at_the_fermi_level_percent": {"La 5d": 63, "In 5p": 12, "Ga 4p": 12, "La 4f": 7, "Ga 4s": 2, "In 5s": 2, "the rest": 2}, "states_at_the_fermi_level_per_eV_per_atom_of_its_element": {"La 5d": 0.55, "La 4f": 0.057, "In 5s": 0.031, "In 5p": 0.21, "Ga 4s": 0.035, "Ga 4p": 0.2}}, "structure": {"cell": {"a": 7.745}, "sites": [["La", "8c", 0.25, 0.25, 0.25], ["In", "4a", 0, 0, 0], ["Ga", "4b", 0.5, 0.5, 0.5]], "relaxed_in": "r²SCAN", "starting_structure": "a calculated one from the Alexandria database"}, "ground_state": {"method": "r²SCAN", "program": "our DFT code", "energy_above_hull_meV_per_atom": 68, "magnetic_order": "none"}, "notes_on_the_results": {"notes": ["Within 1.5 eV of the Fermi level the density of states, per eV and atom and averaged over about 0.1 eV, is highest (2.22) at +0.90 eV. Within 1.5 eV of the Fermi level it is lowest (0.30) at +0.30 eV."]}, "run_times": {"this_property": ["Our DFT code, r²SCAN single point with density of states (4 atoms, 8×8×8 k-mesh, 15×15×15 k-mesh for the density of states): 9 s on 4 vCPUs (AMD EPYC)."]}}